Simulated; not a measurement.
{"property": "hyperfine couplings of a paramagnetic defect, as ESR and ENDOR would see them", "host": "wurtzite GaN", "formula": "GaN", "defect": "Ca on a site of Ga next to Mn on a site of Ga", "symbol": "Ca_Ga–Mn_Ga", "charge": 0, "spin_S": "3/2", "method": "Every coupling is calculated by DFT, and not measured, in the plane-wave PAW program VASP 6.6.1 (a patched build), with the tensors as in Szász, Hornos, Marsman and Gali (Phys. Rev. B 88, 075202). Each is under its method's name: the screened hybrid HSE06; DD-PBE0, an unscreened hybrid with a share of 1/ε∞ = 0.184 of exact exchange (with ε∞ from r²SCAN in our DFT code); the meta-GGA r²SCAN; or the GGA PBEsol. With less exact exchange a trapped carrier tends to spread further. The cell has 156 sites, on r²SCAN's lattice from our DFT code, with the Γ point alone, a cutoff of 405 eV and the PAW files Ca_sv_GW, Ga_d_GW, Mn_pv and N. The starting structure and the spin came from an earlier search over sites, shapes and spins, in r²SCAN and HSE06 in our DFT code. HSE06 relaxed it at that spin, aiming at forces under 0.05 eV/Å. Each method was then made self-consistent at that one structure and spin, from HSE06's orbitals. To show the one k-point's error, which is probably smaller in the hybrids, PBEsol was also run on a 2×2×2 Monkhorst–Pack mesh. The contact term includes VASP's perturbative term for the core's polarisation at Mn and N, which VASP finds with a GGA's potential in every method. It leaves out the frozen core's polarisation at Ca and Ga. No zero-field splitting is given, since this method can't give one for spins on heavier atoms or on separate anions. The calculation is scalar-relativistic, with no spin–orbit coupling, and so has no g shift and no orbital term. It has no vibrations either. Nuclear spins, moments and abundances are from EasySpin's table, after Stone (IAEA INDC(NDS)-0658 and 0650).", "lab_check": "For transition-metal guests' own nuclei, the method missed its check against 28 measured couplings: HSE06's median error in a coupling's size was 39%, with 8 within 30%. DD-PBE0's was 39%, r²SCAN's 51% and PBEsol's 48%. Even the 16 d³ and d⁵ ions of V to Fe, which have little orbital moment, were all too small in size in HSE06, by 30 to 57%. The 5 d⁷ and d⁸ ions of Co, Ni and Cu, whose orbital term is left out, were all too large, by 15 to 216%. For nuclei other than transition-metal guests' own, the method passed its check against 73 measured couplings of 45 centres: HSE06's median error in a coupling's size was 7%, with 65 within 30%. DD-PBE0's was 7%, r²SCAN's 10% and PBEsol's 19%. HSE06's median error in 16 measured quadrupole couplings' sizes was 8%, and 58 of 71 centres had the point group of their source's model. Signs weren't checked, and many of the measured values were read from abstracts or from others' tables. Another 8 measured centres have no finished calculation.", "known_error": "In tests in HSE06 on a few centres, the largest coupling of the atom with the most spin changed by up to 7% in a cell twice as large (5 centres, in SiC, AlN, Si₃N₄ and HfO₂), by up to 3% with a higher cutoff and finer grids (9 centres), and by under 1% when relaxed further (10). In the first two of those tests, weaker couplings changed by up to 11% and 6%. All of those were at the Γ point. For five more centres in smaller cells of InGaZnO₄, In₂O₃ and ZnO, three of them at a mean-value point, the higher cutoff and finer grids changed none by over 4%. In narrower gaps the spin reaches further, and the errors are larger: for Se⁺ in Si, in PBEsol, 512 sites on a mesh changed the nearest Si's coupling by about 20%, and a weaker one by over a factor of two. Each PAW file was tested on a few small radicals or free ions, against all-electron X2C in PySCF in the same functional, with the coupling's operator by our own code. Each isotope below has VASP's error in a for the worst test with s-like spin, and for the worst with pure p or d spin, whose a comes from polarisation alone, where there was such a test. Those errors are percentages of the all-electron HSE06 value, and a positive one lies on the side away from zero. With p or d spin, much of r²SCAN's and PBEsol's difference from HSE06 in a is this error in the core's treatment, so b and the atoms' spins compare the functionals more fairly. The field gradients weren't tested in that way. Quadrupole couplings of B, Zn, Ga, Ge and In may be somewhat off. Searching 61 defects again, with three times the random moves, found a lower state at 7 of their 183 stable charges (4%).", "definitions": "Couplings are for H = S·A·I, with the state's whole spin S, and include the sign of the isotope's magnetic moment. The isotropic part a is the contact term. The axial part b is half of the dipolar principal value of largest size, so an axial tensor has a + 2b along its axis and a − b across it. At g = 2, 28.0 MHz splits a line by 1 mT. Vzz is the electric field gradient's principal value of largest size, and η is |Vxx − Vyy|/|Vzz|. In the methods other than HSE06, b and Vzz are from the principal values whose axes lie nearest to HSE06's. An atom's spin is the net spin, in electrons, of all the space that is nearer to it than to any other atom, so a vacancy's is shared among its neighbours. The parts by angular momentum are those within its PAW sphere, which misses much of a diffuse orbital and can take in some of a neighbour's. Places are in Å from the defect's middle. They and the axes are in the Cartesian frame of the primitive cell below. A small v is a vacancy.", "notes": ["Spin lies in the d shell of Mn. Except in high-spin d⁵ and octahedral d³, the missing orbital term can change its couplings by up to a factor of three, or even their sign."], "structure_in_HSE06": {"in_words": "One Mn lies on a 4-fold site of Ga, with 4 N at 1.77 to 1.93 Å. One Ca lies on a 4-fold site of Ga, with 4 N at 2.21 to 2.29 Å. Those two atoms are 3.17 Å apart.", "atoms_as_element_x_y_z_spin": ["Mn 0.80 -0.46 -1.29 3.03", "Ca -0.80 0.46 1.29 0.00", "N 1.05 -0.61 0.46 -0.10", "N -0.78 0.46 -1.79 -0.08", "N 2.34 0.54 -1.87 0.03", "N 0.71 -2.30 -1.86 0.03", "N -2.66 -0.55 0.65 0.00", "N -0.85 2.57 0.65 0.00", "N -0.86 0.49 3.53 0.00"]}, "spin_on_all_atoms_by_element": {"HSE06": {"Ca": 0.0, "Ga": 0.1, "Mn": 3.03, "N": -0.13}, "DD-PBE0": {"Ca": 0.0, "Ga": 0.1, "Mn": 2.92, "N": -0.03}, "r²SCAN": {"Ca": 0.0, "Ga": 0.12, "Mn": 2.84, "N": 0.04}, "PBEsol": {"Ca": 0.01, "Ga": 0.14, "Mn": 2.64, "N": 0.22}, "PBEsol on the mesh": {"Ca": 0.01, "Ga": 0.14, "Mn": 2.63, "N": 0.22}}, "isotopes": {"⁵⁵Mn": {"I": "5/2", "γ/2π_MHz/T": 10.529, "Q_barn": 0.33, "natural_abundance_percent": 100.0, "tests_on_radicals": {"with pure d spin": {"all_electron_a_in_HSE06_MHz": -291, "VASP's_error_percent": {"HSE06": -9, "r²SCAN": 13, "PBEsol": 0}}}}, "⁴³Ca": {"I": "7/2", "γ/2π_MHz/T": -2.869, "Q_barn": -0.0408, "natural_abundance_percent": 0.135, "tests_on_radicals": {"with s-like spin": {"all_electron_a_in_HSE06_MHz": -299, "VASP's_error_percent": {"HSE06": 2, "r²SCAN": 3, "PBEsol": 3}}, "VASP's_error_in_b_in_HSE06_percent": -3}}, "⁶⁹Ga": {"I": "3/2", "γ/2π_MHz/T": 10.248, "Q_barn": 0.171, "natural_abundance_percent": 60.108, "tests_on_radicals": {"with s-like spin": {"all_electron_a_in_HSE06_MHz": 1783, "VASP's_error_percent": {"HSE06": -1, "r²SCAN": -3, "PBEsol": 0}}, "with pure p spin": {"all_electron_a_in_HSE06_MHz": -310, "VASP's_error_percent": {"HSE06": 22, "r²SCAN": 31, "PBEsol": 5}}, "VASP's_error_in_b_in_HSE06_percent": -2}}, "¹⁴N": {"I": "1", "γ/2π_MHz/T": 3.078, "Q_barn": 0.02044, "natural_abundance_percent": 99.632, "tests_on_radicals": {"with s-like spin": {"all_electron_a_in_HSE06_MHz": 127, "VASP's_error_percent": {"HSE06": 2, "r²SCAN": 13, "PBEsol": 5}}, "with pure p spin": {"all_electron_a_in_HSE06_MHz": 26.2, "VASP's_error_percent": {"HSE06": 6, "r²SCAN": 67, "PBEsol": 22}}, "VASP's_error_in_b_in_HSE06_percent": 3}}}, "about_the_shells": "No symmetry was imposed on the runs. The approximate point group has those of the crystal's operations that keep the nearby atoms within 0.07 Å (0.2 Å in a flexible network, if its bonds match), and the main spins and their couplings within 15%, in HSE06 or on a mesh if one was run. Spins and tensors are averaged over it, since the supercell and its k-point often have less symmetry than the defect. Where they split like nuclei by more than that, the group found is too low. A shell is the nuclei of one element that lie about as far from the defect's middle and whose principal values match within about 5% of the largest, by symmetry or by chance. Its values are their mean, and its place, neighbours and axis are those of one of them. Only the defect's own atoms, those with the most spin and the most strongly coupled are given, and none that lies nearly as close to the defect's image in the next cell. The values are for one frozen structure, whose spin can be gathered on fewer atoms than ESR finds. A real centre that hops or tunnels between like distortions shows their average, and one on another of the host's sites may differ.", "approximate_point_group": "Cs", "shells": [{"nucleus": "⁵⁵Mn", "count": 1, "role": "the defect's own and the one with the most spin in HSE06", "place_Å": "0.80 -0.46 -1.29", "neighbours": "4 N at 1.77 to 1.93 Å", "spin_on_each_atom": {"HSE06": 3.028, "DD-PBE0": 2.92, "r²SCAN": 2.839, "PBEsol": 2.637, "PBEsol on the mesh": 2.632}, "spin_in_its_sphere_in_HSE06": {"s": 0.02, "p": 0.029, "d": 2.926}, "isotropic_a_MHz": {"HSE06": -86.6, "DD-PBE0": -86.6, "r²SCAN": -63.2, "PBEsol": -79.3, "PBEsol on the mesh": -79.3}, "core's_part_of_a_in_HSE06_MHz": -247, "axial_b_MHz": {"HSE06": -42.1, "DD-PBE0": -42.2, "r²SCAN": -39.1, "PBEsol": -40.9, "PBEsol on the mesh": -41.0}, "principal_values_in_HSE06_MHz": [-171, -61.1, -27.9], "axis_of_b_in_HSE06": "0.50 -0.29 0.81", "quadrupole_coupling_eQVzz/h_MHz": {"HSE06": 73.5, "DD-PBE0": 71.7, "r²SCAN": 65.3, "PBEsol": 65.4, "PBEsol on the mesh": 65.8}, "η_in_HSE06": 0.88}, {"nucleus": "⁴³Ca", "count": 1, "role": "the defect's own", "place_Å": "-0.80 0.46 1.29", "from_the_nearest_atom_with_the_most_spin_Å": 3.17, "neighbours": "4 N at 2.21 to 2.29 Å", "spin_on_each_atom": {"HSE06": 0.002, "DD-PBE0": 0.003, "r²SCAN": 0.003, "PBEsol": 0.005, "PBEsol on the mesh": 0.005}, "spin_in_its_sphere_in_HSE06": {"s": 0.001, "d": 0.001}, "isotropic_a_MHz": {"HSE06": -0.72, "DD-PBE0": -0.71, "r²SCAN": -0.69, "PBEsol": -0.74, "PBEsol on the mesh": -0.8}, "axial_b_MHz": {"HSE06": 0.1, "DD-PBE0": 0.08, "r²SCAN": 0.06, "PBEsol": 0.06, "PBEsol on the mesh": 0.06}, "principal_values_in_HSE06_MHz": [-0.91, -0.73, -0.52], "quadrupole_coupling_eQVzz/h_MHz": {"HSE06": -1.49, "DD-PBE0": -1.51, "r²SCAN": -1.41, "PBEsol": -1.57, "PBEsol on the mesh": -1.57}, "η_in_HSE06": 0.11}, {"nucleus": "⁶⁹Ga", "count": 2, "place_Å": "2.42 0.51 1.33", "from_the_nearest_atom_with_the_most_spin_Å": 3.23, "neighbours": "4 N at 1.92 to 1.97 Å", "spin_on_each_atom": {"HSE06": 0.012, "DD-PBE0": 0.013, "r²SCAN": 0.014, "PBEsol": 0.016, "PBEsol on the mesh": 0.016}, "spin_in_its_sphere_in_HSE06": {"s": 0.005, "p": 0.009}, "isotropic_a_MHz": {"HSE06": 29.3, "DD-PBE0": 29.5, "r²SCAN": 34.9, "PBEsol": 35.3, "PBEsol on the mesh": 35.7}, "axial_b_MHz": {"HSE06": 1.87, "DD-PBE0": 2.06, "r²SCAN": 2.24, "PBEsol": 2.61, "PBEsol on the mesh": 2.58}, "principal_values_in_HSE06_MHz": [33.1, 27.6, 27.3], "axis_of_b_in_HSE06": "0.74 0.40 0.54", "quadrupole_coupling_eQVzz/h_MHz": {"HSE06": 16.6, "DD-PBE0": 16.4, "r²SCAN": 15.6, "PBEsol": 15.8, "PBEsol on the mesh": 15.9}, "η_in_HSE06": 0.9}, {"nucleus": "⁶⁹Ga", "count": 2, "place_Å": "-0.83 2.41 -1.23", "from_the_nearest_atom_with_the_most_spin_Å": 3.3, "neighbours": "4 N at 1.89 to 2.03 Å", "spin_on_each_atom": {"HSE06": 0.009, "DD-PBE0": 0.01, "r²SCAN": 0.011, "PBEsol": 0.012, "PBEsol on the mesh": 0.012}, "spin_in_its_sphere_in_HSE06": {"s": 0.004, "p": 0.006}, "isotropic_a_MHz": {"HSE06": 24.3, "DD-PBE0": 24.9, "r²SCAN": 29.3, "PBEsol": 30.7, "PBEsol on the mesh": 31.2}, "axial_b_MHz": {"HSE06": 1.4, "DD-PBE0": 1.48, "r²SCAN": 1.58, "PBEsol": 1.74, "PBEsol on the mesh": 1.73}, "principal_values_in_HSE06_MHz": [27.1, 23.1, 22.7], "axis_of_b_in_HSE06": "-0.17 0.94 0.29", "quadrupole_coupling_eQVzz/h_MHz": {"HSE06": 20.1, "DD-PBE0": 19.7, "r²SCAN": 18.9, "PBEsol": 18.6, "PBEsol on the mesh": 18.5}, "η_in_HSE06": 0.59}, {"nucleus": "⁶⁹Ga", "count": 2, "place_Å": "2.34 2.37 -1.23", "from_the_nearest_atom_with_the_most_spin_Å": 3.23, "neighbours": "4 N at 1.93 to 1.95 Å", "spin_on_each_atom": {"HSE06": 0.013, "DD-PBE0": 0.014, "r²SCAN": 0.015, "PBEsol": 0.017, "PBEsol on the mesh": 0.018}, "spin_in_its_sphere_in_HSE06": {"s": 0.003, "p": 0.007, "d": 0.003}, "isotropic_a_MHz": {"HSE06": 19.8, "DD-PBE0": 20.9, "r²SCAN": 23.8, "PBEsol": 27.1, "PBEsol on the mesh": 29.4}, "axial_b_MHz": {"HSE06": 1.7, "DD-PBE0": 1.78, "r²SCAN": 1.85, "PBEsol": 2.01, "PBEsol on the mesh": 1.99}, "principal_values_in_HSE06_MHz": [23.2, 18.7, 17.5], "axis_of_b_in_HSE06": "-0.04 0.93 0.37", "quadrupole_coupling_eQVzz/h_MHz": {"HSE06": 4.22, "DD-PBE0": 4.27, "r²SCAN": 4.25, "PBEsol": 4.34, "PBEsol on the mesh": 4.3}, "η_in_HSE06": 0.93}, {"nucleus": "⁶⁹Ga", "count": 1, "place_Å": "-0.84 0.49 -3.81", "from_the_nearest_atom_with_the_most_spin_Å": 3.15, "neighbours": "4 N at 1.94 to 2.03 Å", "spin_on_each_atom": {"HSE06": 0.005, "DD-PBE0": 0.005, "r²SCAN": 0.006, "PBEsol": 0.007, "PBEsol on the mesh": 0.007}, "spin_in_its_sphere_in_HSE06": {"s": 0.003, "p": 0.003, "d": -0.001}, "isotropic_a_MHz": {"HSE06": 16.3, "DD-PBE0": 16.0, "r²SCAN": 18.7, "PBEsol": 17.6, "PBEsol on the mesh": 17.5}, "axial_b_MHz": {"HSE06": 0.92, "DD-PBE0": 0.95, "r²SCAN": 1.01, "PBEsol": 1.05, "PBEsol on the mesh": 1.07}, "principal_values_in_HSE06_MHz": [18.2, 15.4, 15.4], "axis_of_b_in_HSE06": "0.35 -0.20 0.91", "quadrupole_coupling_eQVzz/h_MHz": {"HSE06": 20.0, "DD-PBE0": 19.8, "r²SCAN": 19.3, "PBEsol": 19.1, "PBEsol on the mesh": 19.1}, "η_in_HSE06": 0.04}, {"nucleus": "⁶⁹Ga", "count": 2, "place_Å": "3.94 -0.42 -1.22", "from_the_nearest_atom_with_the_most_spin_Å": 3.14, "neighbours": "4 N at 1.94 to 1.97 Å", "spin_on_each_atom": {"HSE06": 0.006, "DD-PBE0": 0.006, "r²SCAN": 0.006, "PBEsol": 0.008, "PBEsol on the mesh": 0.008}, "spin_in_its_sphere_in_HSE06": {"s": 0.002, "p": 0.003, "d": 0.001}, "isotropic_a_MHz": {"HSE06": 13.4, "DD-PBE0": 13.3, "r²SCAN": 14.4, "PBEsol": 15.1, "PBEsol on the mesh": 15.5}, "axial_b_MHz": {"HSE06": 0.8, "DD-PBE0": 0.85, "r²SCAN": 0.83, "PBEsol": 1.01, "PBEsol on the mesh": 1.03}, "principal_values_in_HSE06_MHz": [15.0, 12.9, 12.3], "axis_of_b_in_HSE06": "0.96 -0.22 0.18", "quadrupole_coupling_eQVzz/h_MHz": {"HSE06": 7.52, "DD-PBE0": 7.6, "r²SCAN": 7.51, "PBEsol": 7.71, "PBEsol on the mesh": 7.62}, "η_in_HSE06": 0.62}, {"nucleus": "¹⁴N", "count": 1, "place_Å": "1.05 -0.61 0.46", "from_the_nearest_atom_with_the_most_spin_Å": 1.77, "neighbours": "1 Mn at 1.77 Å, 2 Ga at 1.97 Å and 1 Ca at 2.29 Å", "spin_on_each_atom": {"HSE06": -0.101, "DD-PBE0": -0.065, "r²SCAN": -0.039, "PBEsol": 0.013, "PBEsol on the mesh": 0.011}, "spin_in_its_sphere_in_HSE06": {"s": -0.007, "p": -0.09}, "isotropic_a_MHz": {"HSE06": -4.72, "DD-PBE0": -3.88, "r²SCAN": -2.8, "PBEsol": -2.55, "PBEsol on the mesh": -2.58}, "core's_part_of_a_in_HSE06_MHz": 2.05, "axial_b_MHz": {"HSE06": -1.65, "DD-PBE0": -1.47, "r²SCAN": -1.34, "PBEsol": -1.07, "PBEsol on the mesh": -1.07}, "principal_values_in_HSE06_MHz": [-8.01, -4.53, -1.62], "quadrupole_coupling_eQVzz/h_MHz": {"HSE06": 1.7, "DD-PBE0": 1.58, "r²SCAN": 1.53, "PBEsol": 1.17, "PBEsol on the mesh": 1.17}, "η_in_HSE06": 0.82}], "agreement_between_methods": {"about": "Each is against HSE06. The overlap is 1 − Σ|s − s′|/Σ(|s| + |s′|) over all atoms, and is 1 where their spins are the same. The counts and the mean are over the shells above that have a principal value of 5 MHz or more in HSE06, and the mean is of the changes' sizes, in the principal value whose axis lies nearest to that of HSE06's largest.", "DD-PBE0": {"overlap_of_the_atoms'_spins": 0.97, "shells_with_the_same_sign_of_a": "7 of 7", "same_strongest_shell": true, "mean_change_in_the_largest_principal_value_percent": 4}, "r²SCAN": {"overlap_of_the_atoms'_spins": 0.94, "shells_with_the_same_sign_of_a": "7 of 7", "same_strongest_shell": true, "mean_change_in_the_largest_principal_value_percent": 18}, "PBEsol": {"overlap_of_the_atoms'_spins": 0.88, "shells_with_the_same_sign_of_a": "7 of 7", "same_strongest_shell": true, "mean_change_in_the_largest_principal_value_percent": 22}}, "host_crystal": {"space_group": "P6_3mc", "primitive_cell_Å": ["3.1839 0.0000 0.0000", "-1.5920 2.7574 0.0000", "0.0000 0.0000 5.1846"], "supercell_matrix": [[3, -1, 1], [-2, -3, 2], [1, -2, -2]], "nearest_image_Å": 12.6}, "run_times": ["a rough start in PBEsol or PBEsol+U, an HSE06 relaxation, and the couplings in HSE06 and then in the three other methods, and in PBEsol on a mesh, in VASP (156 atoms): 12,977 s on 32 vCPUs (AMD EPYC)."]}